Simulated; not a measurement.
{"formula": "SnSb6Te10", "space_group": "R-3m", "property": "Mössbauer parameters", "of": {"nucleus": "119Sn"}, "method": {"name": "r²SCAN+rVV10", "program": "dft", "known_error": "In our tests its isomer shifts missed 27 measured ones by 0.12 mm/s on average, and its splittings were typically a quarter off, and too large for tin(II)."}, "notes": ["The parameters are for atoms at rest. Velocities are for the γ ray of 23.87 keV. The splitting has the sign of eQVzz, for the excited level's tabulated quadrupole moment Q of −132 mb (Stone, IAEA, INDC(NDS)-0833, 2021).", "The isomer shift is against CaSnO₃ or SnO₂, from the density at the nucleus by a straight line that is fitted to the measured shifts of 27 sites. How well it ranks similar crystals hasn't been tested.", "Spin–orbit coupling is left out, which can move the gradients at and beside Sn, Sb and Te. In our tests it moved some heavy elements' by next to nothing, and Bi's in Bi₂Se₃ by over half.", "The remaining notes are on the crystal's structure and ground state.", "The ground state's band edges weren't searched for again with spin–orbit coupling, so its gap with that may be too wide. The ground state's two gaps alone don't show whether spin–orbit coupling has inverted the bands.", "Without spin–orbit coupling, a narrow gap in r²SCAN+rVV10 of a compound of Sb, Te, Hg or Tl can be too wide as well as too narrow.", "With spin–orbit coupling a gap in r²SCAN+rVV10 is usually too narrow, unless the bands are inverted, so it needn't be nearer the real one than the gap without."], "structure": {"cell": {"a": 4.307, "c": 103.674}, "sites": [["Sn", "3a", 0, 0, 0], ["Sb", "6c", 0, 0, 0.2351], ["Sb", "6c", 0, 0, 0.2959], ["Sb", "6c", 0, 0, 0.4696], ["Te", "6c", 0, 0, 0.0536], ["Te", "6c", 0, 0, 0.1172], ["Te", "6c", 0, 0, 0.1808], ["Te", "6c", 0, 0, 0.3516], ["Te", "6c", 0, 0, 0.4153]], "relaxed_in": "r²SCAN+rVV10", "starting_structure": "a guess, made by putting other elements into another crystal's structure, and relaxing or resizing it with learned potentials"}, "values": {"sites": {"Sn": {"isomer_shift_mm_per_s": 3.43, "quadrupole_splitting_mm_per_s": -0.03, "Vzz_1e21_V_per_m2": 0.34, "asymmetry": 0, "Vzz_axis": "along c"}}}, "ground_state": {"method": "r²SCAN+rVV10", "program": "dft", "energy_above_hull_meV_per_atom": 0, "magnetic_order": "none"}, "notes_on_the_results": {"notes": ["By Löwdin's projections, Sn's valence shell holds 1.86 s and 2.01 p electrons, of which the p orbital along the axis of Vzz holds 0.67 electrons, and the two across it 0.67 each on average. These counts move charge from anions to cations, so they compare only between sites with like neighbours, and to about 0.03 electron. In our tests an imbalance of under 0.2 electron followed the gradient poorly. In a few test crystals an s electron was worth about +3.6 mm/s of shift, and a p electron −0.4."]}, "run_times": {"this_property": ["r²SCAN+rVV10 single point with electric field gradients (17 atoms, 100 k-points): 14 s on 16 vCPUs (AMD EPYC).", "r²SCAN+rVV10 single point (17 atoms, 100 k-points): 24 s on 16 vCPUs (AMD EPYC).", "Together these used 10 vCPU-minutes."]}}